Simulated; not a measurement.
{"formula": "W2MoCoB3", "space_group": "Cmcm", "property": "relaxed structure and formation energy", "method": {"name": "r²SCAN", "program": "our DFT code", "known_error": "On alloys and other crystals with few anions or none in our tests, it missed measured formation enthalpies by 0.05 eV per atom and volumes by 1.5% on average. Its competing phases and elements may have used any of our builds. Put on one zero, their energies agreed within 0.13 meV per atom in nine of ten, but about one magnetic run in fifty ended in another state."}, "notes": ["A learned potential took the relaxation's first steps, and DFT finished it. No distortion of lower symmetry was looked for, except any that an order of spins or orbitals brings, so the crystal may be unstable against one.", "The values with spin–orbit coupling rest on a further run, with no atom moved. All the others leave it out. In our tests on six compounds, our DFT code and VASP differed by 0.01 eV per atom on average in the coupling's effect on the formation energy.", "The hull is built from a list of measured and predicted phases of these elements, in the same method. Most of those were relaxed by a learned potential and then loosely by DFT, which in a few left the potential's cell as it was.", "In our tests the cohesive energies of 22 transition metals missed by 0.4 eV per atom on average, and a compound carries its elements' errors in proportion.", "The states at the Fermi level are averaged over about 0.1 eV.", "A label such as B1 counts that element's sites, in the structure's order.", "Our list of phases has no other structure of this formula, so none was compared.", "r²SCAN puts the magnetic metals Cr, Fe and Co too low in energy beside many of their compounds, so one that has been made can seem unstable, most of all where that element is among its competing phases. In our tests, the formation energies of CoSb, Co₂P, Zr₂Co, HfCo₂, FeGe, FeSi and Cr₃Si lay about 0.1 to 0.2 eV per atom above measured ones, but those of Pt's alloys with Cr or Fe (CrPt₃, FePt, FePt₃ and Fe₃Pt) lay about as far below."], "values": {"formation_energy_eV_per_atom": -0.451, "energy_above_hull_meV_per_atom": 3, "cohesive_energy_eV_per_atom": 6.86, "band_gap_eV": 0.0, "states_at_fermi_level_per_eV_per_atom": 0.42, "unenhanced_sommerfeld_coefficient_mJ_per_K2_per_mol_of_atoms": 0.99, "density_g_per_cm3": 12.92, "volume_Å3_per_atom": 10.19, "magnetic_order": "none", "formation_energy_with_spin_orbit_eV_per_atom": -0.439, "band_gap_with_spin_orbit_eV": 0.0, "states_at_fermi_level_with_spin_orbit_per_eV_per_atom": 0.41, "dimensions_of_bonding": 3, "is_polar": false, "nearest_neighbours_Å": {"B–B": 1.89, "Co–B": 2.05, "W–B": 2.31, "Mo–B": 2.35}, "neighbours": {"W": "6 B at 2.31 to 2.50 Å, 3 Co (2 at 2.64 and 1 at 2.68 Å), 3 Mo (2 at 2.84 and 1 at 2.87 Å) and 5 W (2 at 2.85, 1 at 3.09 and 2 at 3.16 Å)", "Mo": "7 B (6 at 2.35 and 1 at 2.46 Å), 2 Co at 2.68 Å, 6 W (4 at 2.84 and 2 at 2.87 Å) and 2 Mo at 3.16 Å", "Co": "4 B at 2.05 Å, 6 W (4 at 2.64 and 2 at 2.68 Å) and 2 Mo at 2.68 Å", "B1": "2 B at 1.89 Å (114° apart), 4 W at 2.31 Å and 3 Mo (2 at 2.35 and 1 at 2.46 Å)", "B2": "1 B at 1.89 Å, 2 Co at 2.05 Å, 4 W (2 at 2.33, 1 at 2.48 and 1 at 2.50 Å) and 2 Mo at 2.35 Å"}, "shortest_distances_of_other_pairs_Å": {"Co–Co": 3.16}, "lowest_mixture_of_other_formulas": [{"formula": "W2CoB2", "space_group": "Immm", "share_of_atoms": 0.714, "formation_energy_eV_per_atom": -0.425, "structure_is_from": "the Materials Project"}, {"formula": "MoB", "space_group": "I4_1/amd", "share_of_atoms": 0.286, "formation_energy_eV_per_atom": -0.525, "structure_is_from": "the Materials Project"}], "energy_above_that_mixture_meV_per_atom": 3}, "structure": {"cell": {"a": 3.162, "b": 8.409, "c": 10.732}, "sites": [["W", "8f", 0, 0.2884, 0.1062], ["Mo", "4c", 0, 0.001, 0.25], ["Co", "4a", 0, 0, 0], ["B", "4c", 0, 0.7079, 0.25], ["B", "8f", 0, 0.4148, 0.6022]], "relaxed_in": "r²SCAN", "before_relaxation": {"source": "a calculated one, made by putting other elements into a structure from the Materials Project or the Crystallography Open Database and relaxing it with the learned potential PET-OMat", "space_group": "Cmcm", "cell": {"a": 3.181, "b": 8.453, "c": 10.769}, "sites": [["W", "8f", 0, 0.289, 0.1071], ["Mo", "4c", 0, 0.0015, 0.25], ["Co", "4a", 0, 0, 0], ["B", "4c", 0, 0.7083, 0.25], ["B", "8f", 0, 0.4141, 0.6027]]}}, "notes_on_the_results": {"notes": ["The formation energy is relative to bcc W, bcc Mo, ferromagnetic fcc Co (lower in r²SCAN than its usual form) and α-rhombohedral B.", "No lower state came from starting with parallel or opposed spins."]}, "run_times": {"relaxation_and_ground_state": ["The learned potential PET-OMat, first guess at the structure, which DFT may not use (14 atoms): 6 s on 4 vCPUs (AMD EPYC).", "Our DFT code, r²SCAN single point, 2 runs (14 atoms): 13 s (288 k-points, light settings) and 19 s (80 k-points, spin-polarised) on 4 vCPUs (AMD EPYC).", "Our DFT code, r²SCAN single point, 9 runs: from 8 s (14 atoms, 288 k-points, spin-polarised, light settings) to 26 s (28 atoms, 144 k-points, spin-polarised, light settings) on 16 vCPUs (AMD EPYC), summing to 2.2 min.", "Our DFT code, r²SCAN relaxation (14 atoms, 288 k-points, 5 steps): 11 s on 16 vCPUs (AMD EPYC).", "Our DFT code, r²SCAN single point with band energies (14 atoms, 324 k-points, bands at 302 k-points): 13 s on 16 vCPUs (AMD EPYC).", "Our DFT code, r²SCAN single point with density of states (14 atoms, 180 k-points, 1,440-point k-mesh for the density of states): 12 s on 16 vCPUs (AMD EPYC).", "Our DFT code, r²SCAN+SOC single point with density of states (14 atoms, 180 k-points, 1,440-point k-mesh for the density of states): 41 s on 16 vCPUs (AMD EPYC).", "Together these used 59 vCPU-minutes."]}}